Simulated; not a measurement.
{"formula": "Ti6CrRh5", "space_group": "Cmmm", "property": "electric field gradients and quadrupole couplings", "method": {"name": "r²SCAN", "program": "dft", "known_error": "In our tests on 74 crystals, 83 quadrupole couplings of various elements lay typically 10% from the measured ones, and within 25% four times in five, though small ones can be far off."}, "notes": ["The gradients are for atoms at rest. Vzz is the tensor's principal value of largest size. A coupling is the size of eQVzz/h, for the isotope's tabulated quadrupole moment Q (Stone, IAEA, INDC(NDS)-0833, 2021). A site's number counts its element's sites in the structure's order.", "The remaining notes are on the crystal's structure and ground state.", "r²SCAN puts the magnetic metals Cr, Fe and Co too low in energy beside many of their compounds, so one that has been made can seem unstable, most of all where that element is among its competing phases."], "caution": "Some of these results are doubtful; see the notes after them.", "structure": {"cell": {"a": 4.297, "b": 12.901, "c": 6.272}, "sites": [["Ti", "4k", 0, 0, 0.242], ["Ti", "8n", 0, 0.337, 0.2465], ["Cr", "2b", 0.5, 0, 0], ["Rh", "2c", 0.5, 0, 0.5], ["Rh", "4i", 0, 0.1681, 0], ["Rh", "4j", 0, 0.1673, 0.5]], "relaxed_in": "r²SCAN", "starting_structure": "a calculated one from the Alexandria database"}, "values": {"sites": {"Ti1": {"Vzz_1e21_V_per_m2": -0.73, "asymmetry": 0.48, "Vzz_axis": "along a", "isotope": "49Ti", "quadrupole_coupling_size_MHz": 4.37, "highest_NQR_line_MHz": 0.913}, "Ti2": {"Vzz_1e21_V_per_m2": 0.46, "asymmetry": 0.6, "Vzz_axis": "along a", "isotope": "49Ti", "quadrupole_coupling_size_MHz": 2.75, "highest_NQR_line_MHz": 0.568}, "Cr": {"Vzz_1e21_V_per_m2": 0.38, "asymmetry": 0.86, "isotope": "53Cr", "quadrupole_coupling_size_MHz": 1.38, "highest_NQR_line_MHz": 0.771}, "Rh1": {"Vzz_1e21_V_per_m2": -4.24, "asymmetry": 0.4}, "Rh2": {"Vzz_1e21_V_per_m2": 2.84, "asymmetry": 0.25}, "Rh3": {"Vzz_1e21_V_per_m2": -0.86, "asymmetry": 0.42}}}, "ground_state": {"method": "r²SCAN", "program": "dft", "energy_above_hull_meV_per_atom": 11, "magnetic_order": "none"}, "notes_on_the_results": {"notes": ["At Ti2, a coarser mesh of k-points changes the gradient by 8%.", "At Cr, Rh1, Rh2 and Rh3, a coarser mesh of k-points may change the gradient by up to a quarter, or by 0.04 × 10²¹ V/m² where it is small.", "Where the asymmetry is near 1, Vzz's sign and axis say little."]}, "run_times": {"this_property": ["r²SCAN single point with electric field gradients (12 atoms, 1,050 k-points): 23 s on 16 vCPUs (AMD EPYC).", "r²SCAN single point with electric field gradients (12 atoms, 480 k-points): 34 s on 4 vCPUs (AMD EPYC).", "Together these used 8.4 vCPU-minutes."]}}